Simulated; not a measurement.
{"formula": "HfSi", "space_group": "Pnma", "property": "a structure, formation energy and energy above competing phases from up to four learned potentials", "method": {"name": "a look by learned potentials, starting from the crystal as relaxed in r²SCAN", "program": "UPET 0.3.1; MACE 0.3.16; ASE 3.30", "run_in": "the learned potential PET-MAD", "as_run": ["Learned potentials relaxed the crystal again, with its symmetry kept, so the structure and all values here come from their relaxations and not from DFT's. They give no moments and no gap. This is PET-MAD's structure."], "in_general": "Up to four learned potentials, and not DFT, relax the crystal, its elements and its likeliest competing phases: PET-MAD 1.6 and PET-OMATPES, which learned r²SCAN, and PET-OMat and MACE-MPA-0, which learned PBE. The first that suits it gives the values. None has dispersion or tells magnetic orders apart. For nine in ten dense, nonmagnetic crystals, volume was within 1% of r²SCAN's, and energy above competing phases within 25 meV per atom. ASE relaxes each structure, and our own scripts compare their energies. A gas is taken as a solid, with a fixed correction to r²SCAN's gas in the potentials that learned that functional."}, "notes": ["potential | learned from | space group | volume (Å³ per atom) | formation energy (eV per atom) | height above the lowest mixture (meV per atom) | height above the formula's lowest other listed structure (meV per atom)", "Fixed settings of the potentials' relaxations of a crystal and its competing phases, unless a run says otherwise: BFGS moves the atoms and the cell together, in steps of up to 0.15 Å, until the forces are under 0.003 eV/Å or ten energies in a row lie within 0.04 meV per atom. It stops after 300 steps, or fewer in a cell of over 20 atoms, and has then settled only if its energy moved by under 2 meV per atom in the last fifth of those steps."], "structure": {"cell": {"a": 6.868, "b": 3.772, "c": 5.226}, "sites": [["Hf", "4c", 0.1755, 0.25, 0.1257], ["Si", "4c", 0.043, 0.25, 0.6392]], "relaxed_in": "r²SCAN", "starting_structure": "a measured one from the Crystallography Open Database"}, "values": {"volume_in_a_learned_potential_at_its_own_relaxed_structure_in_Å³_per_atom": 16.94, "formation_energy_in_a_learned_potential_at_its_own_relaxed_structures_in_eV_per_atom": -0.86, "energy_above_competing_phases_in_a_learned_potential_at_its_own_relaxed_structures_in_meV_per_atom": -85}, "notes_on_the_results": {"notes": ["Learned potentials relaxed the crystal again, with its symmetry kept, so the structure and all values here come from their relaxations and not from DFT's. They give no moments and no gap. This is PET-MAD's structure.", "Relaxed HfSi: space group Pnma, 8 atoms in the primitive cell, 16.94 Å³ per atom, 10.13 g/cm³", "{\"group\": \"Pnma\", \"cell\": {\"a\": 7.002, \"b\": 3.693, \"c\": 5.24}, \"sites\": [[\"Hf\", \"4c\", 0.1762, 0.25, 0.122], [\"Si\", \"4c\", 0.0421, 0.25, 0.6368]]}", "Neighbours: Hf has 7 Si at 2.70 to 2.90 Å and 6 Hf (2 at 3.34 and 4 at 3.37 Å). Si has 2 Si at 2.41 Å (100° apart) and 7 Hf at 2.70 to 2.90 Å.", "PET-MAD | r²SCAN | Pnma | 16.94 | −0.860 | −85 | −2", "PET-OMATPES | r²SCAN | Pnma | 16.88 | −0.851 | −75 | −3", "PET-OMat | PBE | Pnma | 17.18 | −0.812 | −78 | 0", "MACE-MPA-0 | PBE | Pnma | 17.02 | −0.832 | −80 | −8", "Each potential's energies are on its own scale. It relaxed the elements too, and the listed phases that were likeliest to compete: 3 compounds of other formulas and one other structure of this formula. In PET-MAD the energy above these competing phases is −85 meV per atom, which is the height above the mixture. The crystal lies within 5 meV per atom of the lowest other listed structure in that potential, which counts as a tie.", "In each potential, the lowest mixture is 75% Hf₅Si₄ (from the Materials Project, space group P4_12_12) and 25% HfSi₂ (from the Materials Project, space group Cmcm), by atoms. In each potential, the formula's lowest other listed structure is HfSi (structure by analogy, space group Cmcm).", "Relaxing the crystal took 13 steps in PET-MAD, 11 steps in PET-OMATPES (from PET-MAD's result), 9 steps in PET-OMat and 12 steps in MACE-MPA-0."]}, "run_times": {"this_calculation": ["The learned potentials MACE-MPA-0, PET-MAD, PET-OMat and PET-OMATPES, relaxation in each, 9 runs: from 14 s (8 atoms) to 34 s (36 atoms) on 4 vCPUs, summing to 3.6 min."]}}